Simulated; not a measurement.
{"title": "The resistivity that dilute B adds to RhSi", "method": "Plane-wave PAW DFT in our DFT code, at 570 eV with a Fermi–Dirac smearing of 0.1 eV. In a small cell of 64 sites, r²SCAN relaxed each defect from one or more shaken starts with no symmetry, and the lowest end was searched for lower electronic and magnetic states in each functional but LAK, which is run without spin, and only where r²SCAN finds no moment. A moment that gains under 0.01 eV is dropped. That form, and up to two within 0.2 eV of it, were then relaxed with their symmetry held in a large cell of 192 sites at the crystal's own lattice, which chose between them. The resistivity is that of a lone defect in the infinite metal, to all orders in the large cell's self-consistent potential (on 3×3×3 k-points), and is averaged over its equivalent sites and orientations. One at.% is one defect for each 100 of the crystal's atoms. PBEsol, RPBE and LAK take the same structure, scaled to their own volume of the crystal. It's the cold, dilute limit, with no phonons, clusters or Kondo effect, and with no spin–orbit coupling unless that is named.", "our tests": "In our r²SCAN tests on about ten symmetric defects in six good metals, a denser mesh or a smearing of 0.04 eV changed the resistivity by at most 2%, and a cell of half the size by at most 4% (or 5% for one very weak scatterer). On 28 impurities' places, about twice as many fresh starts of the same kinds found nothing lower by more than about 0.01 eV, but other kinds of start often did. The functionals' spread is no bound on the error. Every guest between the sites also had a separate search, which began with it in a host atom's place. That found a lower form for about one in twelve, all in compounds, and their records give that form or tell of it. About half of all the guests between the sites also had a wider search in VASP, which led to a form lower than ours for about 4% of them, so some of the rest probably have one too. Where H, B, C, N, O, F, P, S, Cl or Ar stands for a host atom, it was also searched from farther off that site. That found a lower form or pair at about one site in five, as their records say. Other guests had that search only in a few roomy hosts. About 600 of the searched sites also had a wider search in VASP, which led to a still lower form or pair at about 4% of them, so some of the rest probably have one too.", "lab check": "This method passed its lab check on elemental metals. The main method differed from the measured residual resistivities of 67 solutes and vacancies, in 12 elemental metals, by 30% on average, where our limit for passing is 35%. The 6 vacancies were off by a factor of 1.6 on average (5 too high), and the 12 solutes in cobalt by a factor of 1.6 on average (11 too low). The worst was a magnetic solute, too low by a factor of 4.9 in r²SCAN, but within a quarter in three other functionals. The main method differed from 6 less certain values, among them Ru's only two, by a factor of 2.3 on average. We found no measurement for Rh, Ir or a compound.", "host": {"formula": "RhSi", "structure": "MnP type", "space group": "Pnma (62)", "a, b and c in r²SCAN, Å": [5.545, 3.095, 6.372]}, "defects": [{"defect": "B between the sites", "the added resistivity in the dilute limit, in µΩ·cm per at.%, as a mean over directions": {"r²SCAN": 130.0, "PBEsol": 130.0, "RPBE": 133.0, "LAK": 136.0}, "the methods' range, as % of their mean": 5, "that resistivity along each axis, in r²SCAN": {"a": 268.0, "b": 39.5, "c": 83.5}, "that resistivity from the small cell, in r²SCAN": {"relaxed": 109.0}, "the relaxed defect, in r²SCAN": {"nearest atoms' distances from it, Å (and those of their sites in the perfect crystal)": ["1 Si at 2.13 (2.01)", "2 Rh at 2.15 (2.07)", "2 Si at 2.19 (2.01)", "2 Rh at 2.29 (2.39)", "1 Rh at 2.30 (2.48)", "1 Si at 2.59 (2.55)"], "largest move of a host atom, Å": 0.18, "swelling of the crystal at a fixed number of sites, Å³, from the stress": 5.6, "Bader charge, e": -0.42, "host atoms' median Bader charges, e": {"Si": 0.81, "Rh": -0.81}}, "search": {"starts": 7, "of which ended in this form": 6, "next lowest ends, in r²SCAN": [{"eV higher, in the large cell": 0.12, "nearest atoms": {"Rh": 3, "Si": 2}, "shortest distance, Å": 1.94}]}, "doubts": ["Some of these results are doubtful; see the notes after them."], "notes_on_the_results": {"doubts": ["Defects add very much in this crystal, as they do in semimetals. The value is only the slope at vanishing concentration, with the pure, cold crystal's Fermi level. A whole at.% would shift and blur the bands, and may add far less, as it may at room temperature.", "The small cell's value is 16% lower, so the large one's may not have converged.", "In r²SCAN, PBEsol, RPBE and LAK the program warns that the defect's disturbance fills the supercell."]}}, {"defect": "B on the Si site", "the added resistivity in the dilute limit, in µΩ·cm per at.%, as a mean over directions": {"r²SCAN": 38.5, "PBEsol": 37.3, "RPBE": 39.2, "LAK": 41.2}, "the methods' range, as % of their mean": 10, "that resistivity along each axis, in r²SCAN": {"a": 82.5, "b": 7.73, "c": 25.3}, "that resistivity from the small cell, in r²SCAN": {"relaxed": 34.5, "with the host's atoms left on their sites": 22.7}, "the relaxed defect, in r²SCAN": {"nearest atoms' distances from it, Å (and those of their sites in the perfect crystal)": ["1 Rh at 2.30 (2.39)", "2 Rh at 2.33 (2.43)", "2 Rh at 2.43 (2.49)", "1 Rh at 2.48 (2.48)", "2 Si at 2.62 (2.68)"], "largest move of a host atom, Å": 0.11, "swelling of the crystal at a fixed number of sites, Å³, from the stress": -6.3, "Bader charge, e": -0.03, "host atoms' median Bader charges, e": {"Si": 0.8, "Rh": -0.8}}, "search": {"starts": 7, "of which ended in this form": 7}, "doubts": ["Some of these results are doubtful; see the notes after them."], "notes_on_the_results": {"doubts": ["Defects add very much in this crystal, as they do in semimetals. The value is only the slope at vanishing concentration, with the pure, cold crystal's Fermi level. A whole at.% would shift and blur the bands, and may add far less, as it may at room temperature."]}}, {"defect": "B bound to a vacancy on the Rh site", "the added resistivity in the dilute limit, in µΩ·cm per at.%, as a mean over directions": {"r²SCAN": 162.0, "PBEsol": 163.0, "RPBE": 167.0, "LAK": 166.0}, "the methods' range, as % of their mean": 3, "that resistivity along each axis, in r²SCAN": {"a": 354.0, "b": 34.8, "c": 97.4}, "that resistivity from the small cell, in r²SCAN": {"relaxed": 162.0, "with the host's atoms left on their sites": 163.0}, "the relaxed defect, in r²SCAN": {"nearest atoms' distances from it, Å (and those of their sites in the perfect crystal)": ["1 Si at 2.06 (2.09)", "1 Si at 2.07 (1.95)", "1 Si at 2.08 (1.90)", "1 Rh at 2.10 (2.24)", "1 Rh at 2.16 (2.29)"], "largest move of a host atom, Å": 0.19, "distance from the site's middle, Å": 1.43, "swelling of the crystal at a fixed number of sites, Å³, from the stress": 1.2, "Bader charge, e": -1.06, "host atoms' median Bader charges, e": {"Si": 0.81, "Rh": -0.81}}, "search": {"starts": 7, "of which ended in this form": 3, "next lowest ends, in r²SCAN": [{"eV higher, in the large cell": 0.06, "nearest atoms": {"Rh": 4, "Si": 4}, "shortest distance, Å": 2.1}, {"eV higher, in the small cell": 0.26, "nearest atoms": {"Si": 4, "Rh": 1}, "shortest distance, Å": 1.97}, {"eV higher, in the small cell": 0.75, "nearest atoms": {"Si": 5, "Rh": 1}, "shortest distance, Å": 2.0}]}, "doubts": ["Some of these results are doubtful; see the notes after them."], "notes_on_the_results": {"doubts": ["Defects add very much in this crystal, as they do in semimetals. The value is only the slope at vanishing concentration, with the pure, cold crystal's Fermi level. A whole at.% would shift and blur the bands, and may add far less, as it may at room temperature."]}}], "where it sits": {"about": "Each place's energy over the lowest one's, in eV, with any host atom that it replaces returned to the crystal. Vibrations are left out, and this doesn't say how much dissolves. The energies depend on the host's chemical potentials, and are given at the two outer bounds, where one of its own point defects costs nothing. A compound that forms a second phase first can stop an eV or more short of either. A functional is left out if those defects lack it, or if in it they would form by themselves. A place that is lowest at both bounds is lowest at any composition, and otherwise these don't settle it.", "at the bound that is rich in Rh": {"between the sites": {"r²SCAN": 1.76, "PBEsol": 1.7, "RPBE": 1.58}, "on the Si site": {"r²SCAN": 0.0, "PBEsol": 0.0, "RPBE": 0.0}, "bound to a vacancy on the Rh site": {"r²SCAN": 5.09, "PBEsol": 5.13, "RPBE": 4.65}}, "at the bound that is rich in Si": {"between the sites": {"r²SCAN": 0.0, "PBEsol": 0.0, "RPBE": 0.0}, "on the Si site": {"r²SCAN": 1.34, "PBEsol": 1.31, "RPBE": 1.26}, "bound to a vacancy on the Rh site": {"r²SCAN": 0.23, "PBEsol": 0.42, "RPBE": 0.24}}, "halfway between those": {"between the sites": {"r²SCAN": 0.21, "PBEsol": 0.2, "RPBE": 0.16}, "on the Si site": {"r²SCAN": 0.0, "PBEsol": 0.0, "RPBE": 0.0}, "bound to a vacancy on the Rh site": {"r²SCAN": 1.99, "PBEsol": 2.12, "RPBE": 1.81}}}, "series": ["The resistivity of B between the sites in conductors for wiring (those whose own defects typically add over 60 µΩ·cm per at.%)", "The resistivity of foreign atoms between the sites of RhSi", "The resistivity of B in place of an atom in conductors for wiring (those whose own defects typically add over 60 µΩ·cm per at.%)", "The resistivity of foreign atoms on the Si site of RhSi", "The resistivity of foreign atoms on the Rh site of RhSi"], "structures, in r²SCAN": {"crystal": {"primitive vectors, Å": [[0.0, -3.0947, 0.0], [-5.545, 0.0, 0.0], [0.0, 0.0, -6.3721]], "atoms, Å": ["Si -1.7534 -2.3211 -0.3642", "Si -3.7915 -0.7737 -6.008", "Si -4.5259 -2.3211 -2.8219", "Si -1.0191 -0.7737 -3.5502", "Rh -2.7604 -2.3211 -4.4763", "Rh -2.7846 -0.7737 -1.8959", "Rh -5.5329 -2.3211 -5.0819", "Rh -0.0121 -0.7737 -1.2902"], "supercell, in primitive vectors": [[-3, 2, 0], [-3, -2, 0], [3, 0, 2]]}, "B between the sites": {"place in the crystal, Å": [-1.285, -0.774, -5.539], "nearest atoms, from there": ["B 0 0 0", "Si 0.365 0 2.095", "Rh 1.289 1.646 0.494", "Rh 1.289 -1.646 0.494", "Si -0.502 1.669 -1.324", "Si -0.502 -1.669 -1.324", "Rh -1.412 1.512 0.979", "Rh -1.412 -1.512 0.979", "Rh 1.201 0 -1.963", "Si -2.533 0 -0.533", "Si 3.084 0 -0.407", "Rh -1.52 0 -2.776", "Si 0.281 -3.181 2.002", "Si 0.281 3.181 2.002", "Rh -1.475 0 3.616", "Si 2.327 1.588 2.76", "Si 2.327 -1.588 2.76", "Rh 1.271 3.161 -2.109", "Rh 1.271 -3.161 -2.109", "Si -2.504 -3.131 -0.472", "Si -2.504 3.131 -0.472", "Si 0.252 0 -4.373", "Si 3.051 3.155 -0.464", "Si 3.051 -3.155 -0.464", "Si -3.207 1.54 2.692", "Si -3.207 -1.54 2.692", "Rh 1.296 0 4.271"]}, "B on the Si site": {"place in the crystal, Å": [-1.753, -2.321, -0.364], "nearest atoms, from there": ["B 0.033 0 0.009", "Rh -1.011 -1.448 -1.485", "Rh -1.011 1.448 -1.485", "Rh 1.707 0 1.588", "Rh 1.717 -1.487 -0.925", "Rh 1.717 1.487 -0.925", "Rh -1.008 0 2.258", "Si -1.996 1.493 0.712", "Si -1.996 -1.493 0.712", "Si -0.002 -3.045 -0.001", "Si -0.002 3.045 -0.001", "Si 0.732 -1.53 -3.175", "Si 0.73 1.529 3.176", "Si 0.73 -1.529 3.176", "Si 0.732 1.53 -3.175", "Si -2.77 0 -2.469", "Si 2.782 0 -2.476", "Si 3.486 -1.535 0.721", "Si 3.486 1.535 0.721", "Rh 1.764 -3.083 1.648", "Rh 1.764 3.083 1.648", "Rh -1.004 3.065 2.261", "Rh -1.004 -3.065 2.261", "Rh -3.782 0 1.655", "Rh -3.802 1.531 -0.923", "Rh -3.802 -1.531 -0.923", "Rh -1.003 0 -4.116"]}, "B bound to a vacancy on the Rh site": {"place in the crystal, Å": [-2.76, -2.321, -4.476], "nearest atoms, from there": ["B 0.778 1.028 -0.624", "Si -1.028 1.387 -1.548", "Si -1.709 -0.025 1.6", "Si -1.065 -1.541 -1.482", "Si 1.724 -1.57 0.895", "Si 1.042 0.037 -2.424", "Si 1.835 1.649 1.062", "Rh 2.666 0.107 -0.552", "Rh -2.741 -0.042 -0.635", "Rh -0.021 -1.532 2.53", "Rh 0.062 2.976 -0.022", "Rh -0.025 1.529 2.563", "Rh -0.001 -3.105 -0.008", "Si -1.757 3.053 1.643", "Si -1.757 -3.069 1.649", "Si 1.009 -3.109 -2.241", "Si 1.024 3.135 -2.319", "Rh -0.026 -1.57 -3.748", "Rh -2.74 3.04 -0.612", "Si 3.782 -0.014 1.683", "Si -3.787 1.508 0.922", "Rh -0.029 1.611 -3.866", "Rh -2.775 -3.087 -0.603", "Rh 2.771 -3.112 -0.611", "Si -3.807 -1.543 0.935", "Si 1.011 -0.019 4.109", "Rh 2.79 3.126 -0.605"]}}, "run_times": ["r²SCAN relaxation of the perfect crystal in our DFT code (8 atoms): 25 s on 8 vCPUs (AMD EPYC).", "r²SCAN relaxations from several starts, without symmetry, in our DFT code, 3 runs (64 to 65 atoms): 1,303 to 2,919 s each on 16 vCPUs (AMD EPYC, Intel Xeon 6975P-C).", "r²SCAN relaxation in our DFT code, 5 runs (192 to 193 atoms): 498 to 2,219 s each on 16 vCPUs (AMD EPYC, Intel Xeon).", "r²SCAN search for lower electronic states in our DFT code, 3 runs (64 to 65 atoms): 340 to 1,002 s each on 16 vCPUs (AMD EPYC, AMD EPYC 9R45, Intel Xeon 6975P-C).", "PBEsol stresses of the perfect crystal, for its volume, in our DFT code (8 atoms): 35 s on 8 vCPUs (AMD EPYC).", "PBEsol search for lower electronic states in our DFT code, 3 runs (64 to 65 atoms): 227 to 524 s each on 16 vCPUs (Intel Xeon, Intel Xeon 6975P-C).", "RPBE stresses of the perfect crystal, for its volume, in our DFT code (8 atoms): 33 s on 8 vCPUs (AMD EPYC).", "RPBE search for lower electronic states in our DFT code, 3 runs (64 to 65 atoms): 228 to 604 s each on 16 vCPUs (Intel Xeon, Intel Xeon 6975P-C).", "r²SCAN residual resistivity in our DFT code, 8 runs (64 to 193 atoms): 179 to 1,306 s each on 16 vCPUs (AMD EPYC, AMD EPYC 9755, Intel Xeon, Intel Xeon 6975P-C, Intel Xeon Platinum 8488C).", "PBEsol residual resistivity in our DFT code, 3 runs (192 to 193 atoms): 620 to 2,050 s each on 16 vCPUs (Intel Xeon, Intel Xeon 6975P-C, Intel Xeon Platinum 8488C).", "RPBE residual resistivity in our DFT code, 3 runs (192 to 193 atoms): 409 to 618 s each on 16 vCPUs (AMD EPYC, Intel Xeon).", "LAK stresses of the perfect crystal, for its volume, in our DFT code (8 atoms): 53 s on 8 vCPUs (AMD EPYC).", "LAK residual resistivity in our DFT code, 3 runs (192 to 193 atoms): 539 to 955 s each on 16 vCPUs (AMD EPYC, Intel Xeon).", "r²SCAN single point on the perfect supercell in our DFT code, 2 runs (64 to 192 atoms): 18 to 45 s each on 16 vCPUs (AMD EPYC).", "PBEsol single point on the perfect supercell in our DFT code (192 atoms): 60 s on 16 vCPUs (Intel Xeon).", "RPBE single point on the perfect supercell in our DFT code (192 atoms): 29 s on 16 vCPUs (AMD EPYC).", "r²SCAN stresses of the perfect crystal, for its volume, in our DFT code (8 atoms): 57 s on 8 vCPUs (AMD EPYC)."]}